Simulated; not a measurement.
{"formula": "GdMnO3", "space_group": "Pnma", "property": "relaxed structure and ground state", "method": {"name": "LDA", "program": "dft", "in_general": "The crystal is relaxed with density functional theory in a plane-wave PAW code, using LDA, the local density approximation, with spin. DFT starts from a learned potential's guess (PET-MAD or PET-OMat) where that lies near the starting structure, and from the starting structure too where the guess goes far. A few collinear magnetic orders are tried wherever a moment survives, and the relaxation keeps the starting symmetry unless such an order lowers it. All this is at 0 K, for perfectly ordered crystals, without zero-point energy, spin–orbit coupling, a Hubbard U or long-range dispersion forces.", "caveats": ["The ground state's runs didn't search the filling of the open d or f shell, so a state of lower energy, perhaps with a gap, may have been missed.", "Its PAW files were made for PBE, and in tests two programs' LDA formation energies typically differed by 0.01 eV per atom, and by 0.02 in oxides."]}, "values": {"volume_Å3_per_atom": 10.51, "density_g_per_cm3": 8.22, "formation_energy_eV_per_atom": -2.88, "band_gap_eV": 0.0, "magnetic_order": "ferrimagnetic", "net_spin_moment_μB_per_formula_unit": 3.67, "largest_atomic_spin_moment_μB": 6.73}, "structure": {"cell": {"a": 5.466, "b": 7.423, "c": 5.184}, "sites": [["Gd", "4c", 0.0669, 0.25, 0.4837], ["Mn", "4a", 0, 0, 0], ["O", "4c", 0.4783, 0.25, 0.5886], ["O", "8d", 0.2024, 0.5461, 0.699]], "relaxed_in": "LDA", "starting_structure": "a measured one from the Crystallography Open Database", "before_relaxation": {"space_group": "Pnma", "cell": {"a": 5.866, "b": 7.431, "c": 5.318}, "sites": [["Gd", "4c", 0.0807, 0.25, 0.4834], ["Mn", "4a", 0, 0, 0], ["O", "4c", 0.471, 0.25, 0.603], ["O", "8d", 0.1754, 0.5508, 0.7057]]}}, "measured": ["Measured at an unlisted temperature: a = 5.866 Å, b = 7.431 Å and c = 5.318 Å (Mori et al., Materials Letters 54, 238, 2002; COD 1531806). The relaxed volume is 9.3% smaller. In the measured cell, the relaxed fractional coordinates put every atom within 0.17 Å of its measured place."], "notes_on_the_results": {"notes": ["Relaxed GdMnO₃: space group Pnma, 20 atoms in the primitive cell, 10.51 Å³ per atom, 8.22 g/cm³", "Neighbours: Gd has 8 O at 2.27 to 2.57 Å [1 more O at 3.01 Å]. Mn has 6 O (2 at 1.92, 2 at 1.94 and 2 at 1.96 Å) [MnO₆ octahedron]. O1 has 2 Mn at 1.92 Å (151° apart) and 2 Gd at 2.27 and 2.31 Å. O2 has 2 Mn at 1.94 and 1.96 Å (150° apart) and 3 Gd (1 at 2.31, 1 at 2.46 and 1 at 2.57 Å). The shortest Gd–Mn distance is 3.01 Å, Gd–Gd 3.65 Å and Mn–Mn 3.71 Å.", "Formation energy: −2.880 eV per atom, from hcp Gd (space group P6_3/mmc, antiferromagnetic in LDA, unlike the real metal), α-Mn (space group I-43m) and O₂ molecules.", "Magnetism: ferrimagnetic, with a net moment of 3.67 μB per formula unit (μ₀M = 0.813 T). Spins are opposed in all of the Gd–Mn pairs at 3.01 Å and in all at 3.14 Å. The pairs of Mn spins that O bridges at over 140° are Mn–O–Mn at 3.71 Å (151°) and 3.77 Å (150°). The moments within atomic spheres, whose radii are about 0.4 of each atom's shortest bond and so grow with it, are Gd 6.73, Mn −2.60, O1 −0.07, O2 −0.07 μB.", "This is the lowest state found from 47 collinear starts. On the structure relaxed from parallel spins, rougher runs with fewer k-points give the states these energies in meV per Gd or Mn atom, by the share of pairs that are opposed: this order (none of Mn–Mn at 3.71 Å, none at 3.76 Å, none of Gd–Gd at 3.65 Å, none at 3.77 Å and all of Gd–Mn at 3.01 Å), −16.3; none of Mn–Mn at 3.71 Å, none at 3.76 Å, half of Gd–Gd at 3.65 Å, half at 3.77 Å and 3/4 of Gd–Mn at 3.01 Å, −13.0; none of Mn–Mn at 3.71 Å, none at 3.76 Å, all of Gd–Gd at 3.65 Å, all at 3.77 Å and half of Gd–Mn at 3.01 Å, −9.4; parallel, 0; all of Mn–Mn at 3.71 Å, all at 3.76 Å, all of Gd–Gd at 3.65 Å, none at 3.77 Å and half of Gd–Mn at 3.01 Å, +34. With each relaxed and with the full k-points, this state lies 15.6 meV per Gd or Mn atom below parallel spins. The list leaves out further states, from −9.4 up.", "Band gap (LDA): none, so it is a metal. The density of states at the Fermi level, averaged over about 0.1 eV, is 0.39 per eV per atom. Its spin polarisation is 9%, in favour of the majority spin."]}, "run_times": {"this_calculation": ["LDA single point, 32 runs (20 atoms, spin-polarised): from 21 s (72 k-points, light settings) to 3.0 min (96 k-points, light settings) on 4 vCPUs (Intel Xeon), summing to 24 min.", "LDA single point, 21 runs (spin-polarised): from 7 s (20 atoms, 96 k-points, light settings) to 58 s (20 atoms, 420 k-points) on 16 vCPUs, summing to 7.3 min.", "LDA relaxation, 5 runs (spin-polarised): from 18 s (20 atoms, 200 k-points, 7 steps) to 2.5 min (40 atoms, 96 k-points, 10 steps) on 16 vCPUs, summing to 4.5 min.", "LDA single point with band energies (20 atoms, 420 k-points, bands at 205 k-points, spin-polarised): 46 s on 16 vCPUs (Intel Xeon).", "Together these used 4.9 vCPU-hours."]}}